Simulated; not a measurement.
{"formula": "Nb14MoPt", "space_group": "P4/mmm", "property": "Bader charges", "method": {"name": "r²SCAN, with Bader's analysis of the density", "program": "our DFT code", "known_error": "In our tests on over 100 crystals, our DFT code's and VASP's mean charges of an element differed by 0.01 e in the median, and by about 0.3 e at most, in perchlorates, where our DFT code's match a calculation with all the electrons."}, "notes": ["Sites are numbered by element in the order of the structure's list, and are given only where an element's atoms differ by 0.05 e or more.", "A Bader charge is not an oxidation state: in a salt it's usually smaller, and in an alloy it also counts how the atoms share the space.", "Our own script averages the atoms' charges, and gives any maximum of the density on a bond between two like atoms of a non-metal or metalloid to those atoms.", "Electrons between the atoms, as in an electride, count as an atom's unless the density has a maximum there.", "The values leave out spin–orbit coupling."], "structure": {"cell": {"a": 6.541, "c": 6.565}, "sites": [["Nb", "1a", 0, 0, 0], ["Nb", "1c", 0.5, 0.5, 0], ["Nb", "2e", 0, 0.5, 0.5], ["Nb", "2f", 0, 0.5, 0], ["Nb", "8r", 0.2474, 0.2474, 0.252], ["Mo", "1b", 0, 0, 0.5], ["Pt", "1d", 0.5, 0.5, 0.5]], "relaxed_in": "r²SCAN", "starting_structure": "a calculated one from the Alexandria database"}, "values": {"mean_charges_e": {"Nb": 0.18, "Mo": -0.69, "Pt": -1.87}, "charges_of_unlike_sites_e": {"Nb1": -0.04, "Nb2": 0.07, "Nb3": 0.13, "Nb4": 0.06, "Nb5": 0.27}, "mean_basin_volumes_Å3": {"Nb": 17.0, "Mo": 19.2, "Pt": 23.4}}, "ground_state": {"method": "r²SCAN", "program": "our DFT code", "energy_above_hull_meV_per_atom": 0, "magnetic_order": "none"}, "run_times": {"this_property": ["Our DFT code, r²SCAN single point with Bader charges (16 atoms, 700 k-points): 27 s on 16 vCPUs (AMD EPYC)."]}}